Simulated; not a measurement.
{"formula": "KSi2O4(OH)", "space_group": "C2/m", "property": "electric field gradients and quadrupole couplings", "method": {"name": "r²SCAN", "program": "dft", "known_error": "In our tests on 74 crystals, 83 quadrupole couplings of various elements lay typically 10% from the measured ones, and within 25% four times in five, though small ones can be far off."}, "notes": ["The gradients are for atoms at rest. Vzz is the tensor's principal value of largest size. A coupling is the size of eQVzz/h, for the isotope's tabulated quadrupole moment Q (Stone, IAEA, INDC(NDS)-0833, 2021). A site's number counts its element's sites in the structure's order.", "Our tests had no ²H. Where water or a CH₃, NH₃ or NH₄ group turns, a measured coupling is an average, and can be far smaller.", "The remaining notes are on the crystal's structure and ground state.", "The gap in r²SCAN is typically 20 to 30% too narrow, by our tests."], "values": {"sites": {"K1": {"Vzz_1e21_V_per_m2": 3.87, "asymmetry": 0.48, "Vzz_axis": "at 88° to its shortest bond (to O)", "isotope": "39K", "quadrupole_coupling_size_MHz": 5.64, "highest_NQR_line_MHz": 2.92}, "K2": {"Vzz_1e21_V_per_m2": -2.46, "asymmetry": 0.66, "Vzz_axis": "along b", "isotope": "39K", "quadrupole_coupling_size_MHz": 3.59, "highest_NQR_line_MHz": 1.92}, "K3": {"Vzz_1e21_V_per_m2": 3.05, "asymmetry": 0.48, "Vzz_axis": "at 88° to its shortest bond (to O)", "isotope": "39K", "quadrupole_coupling_size_MHz": 4.45, "highest_NQR_line_MHz": 2.31}, "H": {"Vzz_1e21_V_per_m2": 0.97, "asymmetry": 0.08, "isotope": "2H", "quadrupole_coupling_size_MHz": 0.067, "highest_NQR_line_MHz": 0.052}, "Si1": {"Vzz_1e21_V_per_m2": -2.27, "asymmetry": 0.24}, "Si2": {"Vzz_1e21_V_per_m2": -3.91, "asymmetry": 0.21}, "O1": {"Vzz_1e21_V_per_m2": 8.33, "asymmetry": 0.25, "isotope": "17O", "quadrupole_coupling_size_MHz": 5.16, "highest_NQR_line_MHz": 1.53}, "O2": {"Vzz_1e21_V_per_m2": 8.61, "asymmetry": 0.2, "isotope": "17O", "quadrupole_coupling_size_MHz": 5.33, "highest_NQR_line_MHz": 1.59}, "O3": {"Vzz_1e21_V_per_m2": 7.7, "asymmetry": 0.48, "isotope": "17O", "quadrupole_coupling_size_MHz": 4.76, "highest_NQR_line_MHz": 1.37}, "O4": {"Vzz_1e21_V_per_m2": 8.87, "asymmetry": 0.12, "isotope": "17O", "quadrupole_coupling_size_MHz": 5.49, "highest_NQR_line_MHz": 1.64}, "O5": {"Vzz_1e21_V_per_m2": 5.36, "asymmetry": 0.3, "isotope": "17O", "quadrupole_coupling_size_MHz": 3.32, "highest_NQR_line_MHz": 0.979}, "O6": {"Vzz_1e21_V_per_m2": 8.48, "asymmetry": 0.25, "isotope": "17O", "quadrupole_coupling_size_MHz": 5.25, "highest_NQR_line_MHz": 1.56}}}, "structure": {"cell": {"a": 14.503, "b": 8.386, "c": 9.708, "beta": 123.23}, "sites": [["K", "2a", 0, 0, 0], ["K", "2c", 0, 0, 0.5], ["K", "4i", 0.3141, 0, 0.4779], ["H", "8j", 0.0856, 0.2323, 0.3026], ["Si", "8j", 0.0938, 0.3142, 0.7904], ["Si", "8j", 0.1947, 0.3152, 0.1739], ["O", "4i", 0.3179, 0, 0.7865], ["O", "4i", 0.3854, 0, 0.2354], ["O", "8j", 0.03, 0.2581, 0.3423], ["O", "8j", 0.1216, 0.2869, 0.9746], ["O", "8j", 0.1576, 0.1969, 0.2608], ["O", "8j", 0.1752, 0.2073, 0.7617]], "relaxed_in": "r²SCAN", "starting_structure": "a calculated one from the Materials Project"}, "ground_state": {"method": "r²SCAN", "program": "dft", "energy_above_hull_meV_per_atom": 0, "magnetic_order": "none"}, "run_times": {"this_property": ["r²SCAN single point with electric field gradients (36 atoms, 84 k-points): 11 s on 16 vCPUs (AMD EPYC)."]}}